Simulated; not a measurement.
{"formula": "Cs2NaAlAs2", "space_group": "Ibam", "property": "relaxed structure and formation energy", "method": {"name": "r²SCAN+rVV10", "program": "dft"}, "notes": ["A learned potential took the relaxation's first steps, and DFT finished it. No distortion of lower symmetry was looked for, except any that an order of spins or orbitals brings, so the crystal may be unstable against one.", "The hull is built from a list of measured and predicted phases of these elements, in the same method. Most of those were relaxed by a learned potential and then loosely by DFT, which in a few left the potential's cell as it was.", "The formation energy is relative to bcc Cs, bcc Na, fcc Al and grey As.", "Our list of phases has no other structure of this formula, so none was compared.", "The gap in r²SCAN+rVV10 is typically 20 to 30% too narrow, by our tests."], "structure": {"cell": {"a": 6.856, "b": 16.257, "c": 6.558}, "sites": [["Cs", "8j", 0.2264, 0.176, 0], ["Na", "4a", 0, 0, 0.25], ["Al", "4b", 0.5, 0, 0.25], ["As", "8j", 0.2002, 0.4161, 0]], "relaxed_in": "r²SCAN+rVV10", "before_relaxation": {"source": "a calculated one, made by putting other elements into a structure from the Materials Project or the Crystallography Open Database and relaxing it with the learned potential PET-OMat", "space_group": "Ibam", "cell": {"a": 6.999, "b": 16.798, "c": 6.642}, "sites": [["Cs", "8j", 0.2345, 0.1713, 0], ["Na", "4a", 0, 0, 0.25], ["Al", "4b", 0.5, 0, 0.25], ["As", "8j", 0.1987, 0.4175, 0]]}}, "values": {"formation_energy_eV_per_atom": -0.752, "energy_above_hull_meV_per_atom": 0, "cohesive_energy_eV_per_atom": 2.85, "band_gap_eV": 1.75, "gap_is_direct": false, "least_direct_gap_eV": 1.96, "density_g_per_cm3": 4.23, "volume_Å3_per_atom": 30.45, "magnetic_order": "none", "dimensions_of_bonding": 3, "is_polar": false, "nearest_neighbours_Å": {"Al–As": 2.54, "Na–As": 2.96, "Cs–As": 3.58}, "neighbours": {"Cs": "5 As (1 at 3.58, 2 at 3.64 and 2 at 3.91 Å), 2 Na at 3.64 Å and 2 Al at 3.79 Å [1 more As at 4.26 Å]", "Na": "4 As at 2.96 Å [NaAs₄ tetrahedron, angles 92 to 125°]", "Al": "4 As at 2.54 Å [AlAs₄ tetrahedron, angles 99 to 115°]", "As": "2 Al at 2.54 Å (81° apart), 2 Na at 2.96 Å and 5 Cs (1 at 3.58, 2 at 3.64 and 2 at 3.91 Å)"}, "shortest_distances_of_other_pairs_Å": {"Na–Na": 3.28, "Al–Al": 3.28, "Na–Al": 3.43}, "lowest_mixture_of_other_formulas": [{"formula": "Cs3Al2As3", "space_group": "P2_1/m", "share_of_atoms": 0.593, "formation_energy_eV_per_atom": -0.755, "structure_is_by_analogy": true}, {"formula": "Na3As", "space_group": "P6_3/mmc", "share_of_atoms": 0.222, "formation_energy_eV_per_atom": -0.544, "structure_is_from": "the Materials Project"}, {"formula": "Cs6AlAs3", "space_group": "P2_1/m", "share_of_atoms": 0.185, "formation_energy_eV_per_atom": -0.64, "structure_is_by_analogy": true}], "energy_above_that_mixture_meV_per_atom": -66}, "notes_on_the_results": {"notes": ["Through its 4 As, Na shares edges with 2 Na and 2 Al, and corners with 4 Al. Through its 4 As, Al shares edges with 2 Na and 2 Al, and corners with 4 Na. That count leaves out Cs.", "The relaxed crystal is itself among the listed phases, one from OQMD.", "No moments survive from a start with parallel spins.", "The band gap is indirect, from a point near k = (0.38, 0.07, 0) to Γ. The least direct gap lies at a point near k = (0, 0.22, 0). Here k is in the reciprocal axes of the conventional cell."], "on_the_method": {"known_error": "On compounds with a large volume per atom in our tests, it missed measured formation enthalpies by 0.06 eV per atom and volumes by 1.7% on average. Its competing phases and elements may have used any of our builds. Put on one zero, their energies agreed within 0.13 meV per atom in nine of ten, but about one magnetic run in fifty ended in another state."}}, "run_times": {"relaxation_and_ground_state": ["The learned potential PET-MAD, first guess at the structure, which DFT may not use (12 atoms): 13 s on 4 vCPUs (Intel Xeon).", "r²SCAN+rVV10 single point, 2 runs (12 atoms): 12 s (120 k-points) and 17 s (32 k-points, spin-polarised) on 4 vCPUs (AMD EPYC).", "r²SCAN+rVV10 relaxation (12 atoms, 32 k-points, 6 steps): 20 s on 16 vCPUs (Intel Xeon).", "r²SCAN+rVV10 single point with band energies (12 atoms, 32 k-points, bands at 61 k-points): 10 s on 16 vCPUs (AMD EPYC).", "r²SCAN+rVV10 single point with band energies, 2 runs (12 atoms, 32 k-points): 10 s (bands at 11 k-points) and 15 s (bands at 15 k-points) on 4 vCPUs.", "Together these used 12 vCPU-minutes."]}}